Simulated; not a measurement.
{"material": "amorphous SiO₂/largely crystalline HfO₂ with an oxide layer of 50% W and 50% Zr, at 10.9×10¹⁴ cations/cm²", "family": "thinner and thicker dipole layers between amorphous silica and largely crystalline hafnia", "design": {"dopant": "Zr", "codopant": "W", "share": 50, "cations": 12}, "added_cations_1e14_per_cm2": {"W": 5.44, "Zr": 5.44}, "method": "Learned potentials made this structure. NEP89 quenched the two films, and PET-MAD relaxed them, and then, with every mass set to 25 u, melted the middle of the stack at 5000 K, held it at 3200 K for 4.5 ps, cooled it to 1400 K in 9 ps and then to 100 K, and relaxed it. r²SCAN at 500 eV (PAW, Γ point, dipole correction) then relaxed it for up to 12 steps, towards 0.12 eV/Å. Atoms tagged 0 stayed where the potentials put them, and those tagged 2 moved as one body. The undoped stacks' and crystalline oxides' values were calculated beforehand in the DFT code, with the same PAW files. A threshold shift is the vacuum step of a blank, which is the same stack with a layer of HfO₂, less this stack's. The blank's layer has as many cations as this one. What HSE06 adds to the blank is taken from a blank with eight. No cell was tested for whether bonds still join the silica to the hafnia.", "check_against_measurements": "At this dose the method failed its check. With La, Al and Y, mean shifts from the blank were 0.37 V off, where predicting no shift gives 0.29, though the three came out in the measured order. From the stack with no layer, which wasn't the check's zero, they were 0.20 V off. The measured values were interpolated or scaled from other doses, and the other elements and quantities are unchecked at this one. No measured shift was compared for W. No measured shift was compared for Zr.", "limits": "There is no silicon channel, gate metal or fixed charge, and the layer was put at the interface by hand. The potentials have no explicit long-range electrostatics. PET-MAD's energies favour large dipoles more than r²SCAN's do, so it probably exaggerates differences between layers. The slab's free faces can set its gap. The melt's height is fixed by an assumed volume for each oxide, which the added thickness mostly repeats.", "note": "This is one small glass. Its step scatters from glass to glass by 0.6 to 1.2 V, depending on the layer, so only the mean of many is a prediction. A state's shares are as the DFT code divides it among the atoms, and another division would give other shares.", "zero_of_the_shifts": "The blank only adds HfO₂ to HfO₂, which should shift nothing, yet its vacuum step lies 0.41 ± 0.05 V from that of the stack with no layer, for an unknown cause. So the zero of these shifts is unsure by about that much, and those from the blank were mostly more negative than the measured ones. This layer's mean shift is negative from the blank and positive from the stack with no layer, so the calculation doesn't show which way it moves a threshold.", "threshold_shift_of_all_cells_V": {"mean": -0.16, "standard_error": 0.068, "cells": 128, "mean_from_the_stack_with_no_layer": 0.25}, "r2SCAN": {"vacuum_step_hafnia_less_silica_eV": -1.633, "slab_gap_eV": 2.947, "highest_filled_state_shares": {"O": 0.95, "Si": 0.0, "Hf": 0.03, "W": 0.0, "Zr": 0.02}, "lowest_empty_state_shares": {"O": 0.4, "Si": 0.0, "Hf": 0.05, "W": 0.54, "Zr": 0.01}, "threshold_shift_V": -0.646, "largest_force_left_eV_per_angstrom": 0.105, "dopants": {"W": {"effective_coordination_number": 4.33, "oxygen_bond_angstrom": 1.817, "share_of_its_oxygens_on_Si": 0.19, "share_of_its_oxygens_on_Hf": 0.44}, "Zr": {"effective_coordination_number": 4.81, "oxygen_bond_angstrom": 2.047, "share_of_its_oxygens_on_Si": 0.36, "share_of_its_oxygens_on_Hf": 0.25}}, "Si_O_Si_bridges": 42, "oxygens_on_one_Si": 12, "O_O_bonds": 0}, "structure_from_the_learned_potentials": {"cell_angstrom": [10.5, 10.5, 32.0], "elements": "O O O Si O O Si O O Si Si Si O O Si Si O Si O Si O Si Si Si O O Si O Si O O O Si Si O O Si O O Si O O Si O O O O O O O O O O Si O Si Si O O Si O O O O O O O O Si O O O O Hf Hf O O O O O O O O Hf Hf O O Hf O O O Hf O O O O Hf Hf O O O O Hf O Hf O O O Hf O Hf Hf O O O O O Hf Hf Hf O O O Hf Hf O O Hf O Hf O O O Hf O Hf O O O O Hf O Hf O W O W O O Zr O Zr O O O O O O O W O O O O Zr O Zr W O O O O O W O O W O Zr O O O O Zr O O", "tags": "011011110011110001000010000011011101011110111101000011001110011110001010212112212221211212111111112222111222212212111221122122111222221121122211111111111111111111111111111111111111111111", "positions_angstrom": [[9.99, 1.163, 5.507], [7.699, 2.583, 12.878], [2.903, 6.245, 15.343], [6.334, 0.602, 7.296], [10.497, 8.401, 9.438], [7.72, 4.598, 15.69], [8.716, 5.365, 14.609], [3.585, 0.344, 13.405], [8.33, 4.993, 7.999], [7.31, 4.896, 9.263], [0.181, 1.316, 9.219], [4.302, 8.784, 10.028], [7.695, 8.933, 10.465], [1.319, 0.16, 9.254], [10.016, 8.405, 7.887], [2.273, 7.023, 7.117], [2.165, 5.665, 6.219], [6.818, 7.624, 10.869], [5.89, 4.426, 8.583], [10.462, 2.546, 6.296], [2.137, 4.033, 8.288], [7.879, 7.685, 6.073], [3.552, 3.726, 11.848], [8.198, 4.75, 6.382], [9.816, 9.944, 7.386], [5.176, 10.099, 6.744], [4.969, 8.501, 6.966], [7.59, 0.715, 6.278], [8.301, 3.865, 12.089], [7.183, 6.383, 9.915], [8.616, 7.689, 7.511], [5.89, 0.665, 12.978], [0.734, 3.699, 11.209], [1.188, 9.295, 10.175], [2.608, 6.528, 8.642], [7.766, 3.997, 10.552], [9.007, 10.452, 6.061], [4.184, 2.248, 11.548], [3.546, 4.653, 10.477], [7.866, 10.474, 9.972], [1.966, 3.548, 12.248], [3.49, 7.952, 6.522], [7.998, 10.113, 15.897], [0.74, 9.53, 11.691], [9.336, 0.569, 9.734], [7.158, 1.056, 10.912], [8.546, 9.016, 5.31], [9.906, 3.763, 12.086], [6.987, 0.029, 8.661], [0.841, 7.789, 7.166], [8.214, 6.169, 5.539], [1.482, 3.083, 5.935], [5.209, 7.812, 10.954], [7.412, 1.041, 12.498], [6.249, 7.796, 6.228], [5.566, 3.624, 7.184], [2.365, 5.133, 9.454], [7.195, 7.347, 12.437], [0.641, 2.396, 10.307], [2.477, 4.132, 6.703], [10.492, 2.224, 7.878], [8.041, 5.05, 13.138], [4.51, 10.272, 10.748], [2.69, 8.629, 10.063], [4.294, 4.452, 13.06], [5.664, 2.043, 7.496], [4.088, 3.887, 6.556], [4.992, 8.235, 8.555], [4.435, 0.734, 12.086], [6.736, 4.058, 6.136], [0.988, 5.06, 10.337], [9.41, 3.754, 5.952], [3.522, 0.417, 24.677], [9.712, 0.197, 22.813], [2.11, 5.673, 25.162], [5.627, 7.298, 20.926], [4.263, 1.927, 18.913], [8.731, 2.175, 26.641], [8.733, 9.171, 26.642], [2.286, 5.905, 23.113], [0.995, 0.424, 24.876], [6.246, 3.925, 24.877], [0.673, 9.174, 26.688], [8.555, 7.413, 22.538], [10.027, 0.423, 26.268], [4.94, 9.486, 22.567], [4.124, 4.168, 20.448], [2.111, 9.173, 25.162], [9.744, 5.064, 18.753], [8.732, 5.675, 26.644], [4.01, 4.213, 17.481], [8.384, 3.678, 22.493], [4.792, 1.532, 22.045], [6.335, 10.446, 19.985], [7.696, 5.619, 22.986], [8.494, 0.412, 21.331], [4.246, 7.566, 22.55], [0.895, 2.505, 21.519], [8.774, 7.418, 24.684], [3.481, 9.171, 26.635], [8.775, 0.419, 24.685], [0.672, 2.174, 26.689], [2.174, 8.703, 19.23], [2.369, 8.973, 23.095], [8.334, 3.553, 19.239], [6.247, 0.426, 24.876], [3.521, 3.921, 24.678], [0.993, 3.923, 24.873], [4.774, 7.423, 26.263], [1.672, 4.417, 21.339], [7.362, 9.174, 25.169], [2.109, 2.174, 25.161], [7.333, 2.065, 23.107], [5.92, 2.174, 26.69], [4.828, 5.654, 22.788], [0.032, 9.793, 19.135], [7.332, 3.314, 20.845], [4.774, 0.422, 26.262], [10.027, 3.923, 26.267], [4.62, 10.321, 18.683], [9.947, 2.306, 22.874], [0.996, 7.423, 24.875], [6.248, 7.425, 24.878], [3.489, 4.311, 22.489], [4.774, 3.923, 26.262], [5.921, 5.673, 26.69], [10.113, 6.146, 21.955], [6.393, 0.382, 22.003], [1.869, 4.918, 18.915], [7.361, 2.175, 25.168], [3.479, 2.172, 26.632], [3.481, 5.675, 26.633], [0.674, 5.672, 26.688], [10.026, 7.423, 26.267], [2.418, 2.374, 22.889], [1.213, 7.415, 22.23], [3.523, 7.419, 24.677], [8.376, 6.945, 14.809], [1.767, 2.42, 19.55], [8.772, 3.922, 24.685], [7.362, 5.674, 25.17], [5.921, 9.176, 26.689], [3.236, 0.298, 22.314], [5.239, 8.589, 13.723], [7.322, 2.79, 15.918], [0.805, 2.127, 16.703], [3.416, 3.474, 18.965], [0.986, 0.502, 21.821], [2.885, 7.557, 21.078], [0.614, 2.941, 14.903], [7.176, 5.424, 19.158], [8.592, 10.291, 19.363], [7.586, 9.206, 23.05], [1.008, 8.374, 14.454], [7.191, 2.78, 17.698], [3.972, 8.439, 18.629], [9.444, 9.901, 15.307], [9.84, 3.826, 20.824], [6.881, 8.969, 15.44], [2.173, 7.835, 15.687], [5.688, 6.171, 14.81], [4.976, 0.231, 16.81], [3.19, 10.192, 20.447], [8.538, 10.479, 12.859], [4.986, 10.325, 14.878], [6.547, 8.058, 18.246], [0.839, 1.072, 18.285], [0.51, 5.33, 20.005], [8.294, 7.931, 20.456], [0.583, 1.333, 13.753], [1.518, 7.853, 17.356], [9.357, 1.72, 19.077], [10.203, 4.814, 14.78], [6.846, 7.11, 19.642], [2.434, 10.442, 18.091], [3.459, 9.017, 15.601], [6.608, 7.509, 14.18], [10.184, 8.706, 22.634], [4.12, 4.485, 15.053], [5.616, 3.041, 15.244], [7.063, 0.89, 15.328], [0.759, 7.152, 20.05], [8.044, 10.244, 17.494], [10.435, 10.059, 13.498], [2.532, 3.446, 15.048], [9.017, 2.44, 15.482]]}, "structure_after_r2SCAN": {"cell_angstrom": [10.5, 10.5, 32.0], "elements": "O O O Si O O Si O O Si Si Si O O Si Si O Si O Si O Si Si Si O O Si O Si O O O Si Si O O Si O O Si O O Si O O O O O O O O O O Si O Si Si O O Si O O O O O O O O Si O O O O Hf Hf O O O O O O O O Hf Hf O O Hf O O O Hf O O O O Hf Hf O O O O Hf O Hf O O O Hf O Hf Hf O O O O O Hf Hf Hf O O O Hf Hf O O Hf O Hf O O O Hf O Hf O O O O Hf O Hf O W O W O O Zr O Zr O O O O O O O W O O O O Zr O Zr W O O O O O W O O W O Zr O O O O Zr O O", "tags": "011011110011110001000010000011011101011110111101000011001110011110001010212112212221211212111111112222111222212212111221122122111222221121122211111111111111111111111111111111111111111111", "positions_angstrom": [[9.99, 1.163, 5.507], [7.673, 2.655, 12.876], [2.912, 6.332, 15.225], [6.334, 0.602, 7.296], [10.498, 8.403, 9.438], [7.765, 4.691, 15.626], [8.762, 5.473, 14.559], [3.589, 0.389, 13.332], [8.33, 4.993, 7.999], [7.31, 4.896, 9.263], [0.2, 1.315, 9.209], [4.306, 8.798, 10.011], [7.699, 8.957, 10.463], [1.333, 0.154, 9.212], [10.016, 8.405, 7.887], [2.273, 7.023, 7.117], [2.165, 5.665, 6.219], [6.818, 7.644, 10.843], [5.89, 4.426, 8.583], [10.462, 2.546, 6.296], [2.137, 4.033, 8.288], [7.879, 7.685, 6.073], [3.576, 3.765, 11.814], [8.198, 4.75, 6.382], [9.816, 9.944, 7.386], [5.176, 10.099, 6.744], [4.969, 8.501, 6.966], [7.59, 0.715, 6.278], [8.338, 3.904, 12.079], [7.166, 6.39, 9.9], [8.616, 7.689, 7.511], [5.892, 0.718, 12.904], [0.756, 3.684, 11.202], [1.196, 9.303, 10.151], [2.608, 6.528, 8.642], [7.82, 4.017, 10.539], [9.007, 10.452, 6.061], [4.2, 2.293, 11.484], [3.545, 4.688, 10.452], [7.878, 10.496, 9.963], [1.996, 3.572, 12.235], [3.49, 7.952, 6.522], [8.006, 10.222, 15.816], [0.747, 9.579, 11.658], [9.356, 0.571, 9.727], [7.192, 1.126, 10.87], [8.546, 9.016, 5.31], [9.938, 3.708, 12.105], [6.987, 0.029, 8.661], [0.841, 7.789, 7.166], [8.214, 6.169, 5.539], [1.482, 3.083, 5.935], [5.212, 7.844, 10.951], [7.418, 1.112, 12.459], [6.249, 7.796, 6.228], [5.566, 3.624, 7.184], [2.35, 5.139, 9.446], [7.204, 7.363, 12.406], [0.688, 2.372, 10.31], [2.477, 4.132, 6.703], [10.492, 2.224, 7.878], [8.116, 5.127, 13.084], [4.52, 10.304, 10.689], [2.696, 8.634, 10.062], [4.345, 4.51, 12.996], [5.664, 2.043, 7.496], [4.088, 3.887, 6.556], [4.992, 8.235, 8.555], [4.439, 0.777, 12.014], [6.736, 4.058, 6.136], [0.97, 5.047, 10.325], [9.41, 3.754, 5.952], [3.528, 0.53, 24.56], [9.731, 0.312, 22.704], [2.116, 5.787, 25.045], [5.621, 7.47, 20.823], [4.228, 2.076, 18.791], [8.737, 2.288, 26.524], [8.738, 9.284, 26.526], [2.287, 6.032, 22.997], [1.001, 0.537, 24.76], [6.252, 4.038, 24.76], [0.679, 9.288, 26.572], [8.564, 7.534, 22.415], [10.032, 0.536, 26.152], [4.946, 9.618, 22.467], [4.102, 4.325, 20.312], [2.117, 9.287, 25.045], [9.676, 5.262, 18.666], [8.738, 5.788, 26.527], [4.001, 4.38, 17.385], [8.376, 3.784, 22.367], [4.794, 1.655, 21.924], [6.333, 10.563, 19.887], [7.71, 5.734, 22.866], [8.503, 0.514, 21.236], [4.256, 7.701, 22.433], [0.889, 2.628, 21.397], [8.78, 7.531, 24.567], [3.487, 9.284, 26.518], [8.78, 0.532, 24.569], [0.678, 2.288, 26.573], [2.21, 8.811, 19.11], [2.38, 9.09, 22.975], [8.314, 3.686, 19.121], [6.253, 0.539, 24.759], [3.527, 4.034, 24.562], [0.999, 4.037, 24.757], [4.78, 7.537, 26.146], [1.65, 4.544, 21.224], [7.368, 9.288, 25.052], [2.115, 2.288, 25.044], [7.326, 2.18, 22.999], [5.926, 2.287, 26.573], [4.815, 5.77, 22.666], [0.002, 9.9, 19.009], [7.336, 3.383, 20.724], [4.78, 0.536, 26.145], [10.032, 4.036, 26.151], [4.628, 10.478, 18.579], [9.937, 2.422, 22.75], [1.002, 7.536, 24.759], [6.253, 7.538, 24.761], [3.487, 4.433, 22.35], [4.78, 4.036, 26.146], [5.927, 5.786, 26.574], [10.12, 6.274, 21.819], [6.393, 0.504, 21.89], [1.804, 5.007, 18.775], [7.367, 2.288, 25.051], [3.485, 2.285, 26.515], [3.487, 5.788, 26.516], [0.68, 5.786, 26.571], [10.032, 7.536, 26.151], [2.414, 2.497, 22.77], [1.227, 7.532, 22.108], [3.529, 7.532, 24.56], [8.405, 7.049, 14.756], [1.749, 2.527, 19.446], [8.777, 4.035, 24.569], [7.367, 5.788, 25.053], [5.927, 9.289, 26.573], [3.236, 0.427, 22.189], [5.258, 8.645, 13.653], [7.362, 2.877, 15.816], [0.885, 2.3, 16.626], [3.377, 3.617, 18.844], [0.985, 0.627, 21.698], [2.904, 7.692, 20.962], [0.647, 3.049, 14.799], [7.12, 5.517, 19.098], [8.593, 10.427, 19.259], [7.584, 9.304, 22.933], [1.032, 8.469, 14.389], [7.206, 2.865, 17.597], [4.009, 8.584, 18.509], [9.473, 10.007, 15.276], [9.83, 3.96, 20.702], [6.899, 9.073, 15.366], [2.21, 7.922, 15.604], [5.719, 6.242, 14.787], [4.984, 0.389, 16.708], [3.206, 10.321, 20.333], [8.553, 10.561, 12.818], [5.006, 10.409, 14.8], [6.58, 8.147, 18.107], [0.828, 1.184, 18.164], [0.477, 5.464, 19.889], [8.295, 8.012, 20.342], [0.626, 1.4, 13.695], [1.545, 7.935, 17.27], [9.37, 1.852, 18.992], [10.254, 4.94, 14.729], [6.83, 7.227, 19.53], [2.43, 10.562, 17.997], [3.508, 9.095, 15.54], [6.623, 7.582, 14.138], [10.196, 8.816, 22.553], [4.147, 4.576, 14.986], [5.654, 3.153, 15.17], [7.096, 0.992, 15.206], [0.782, 7.274, 19.941], [7.994, 10.398, 17.407], [10.458, 10.135, 13.455], [2.568, 3.544, 14.972], [9.074, 2.539, 15.416]]}, "run_times": ["melt and quench of 2 cells with the learned potential PET-MAD, 64 runs (186 atoms): 4,592 to 6,851 s each on 4 vCPUs (AMD EPYC).", "r²SCAN relaxation, 128 runs (186 atoms): 148 to 1,033 s each on 16 vCPUs (AMD EPYC, Intel Xeon).", "HSE06 single point, 4 runs (186 atoms): 611 to 1,264 s each on 16 vCPUs (AMD EPYC, Intel Xeon)."]}